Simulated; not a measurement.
{"formula": "PdMo(NH3)4O4", "space_group": "I4_1/amd", "property": "relaxed structure and formation energy", "method": {"name": "r²SCAN+rVV10", "program": "dft", "known_error": "On molecular and organic crystals with hydrogen in our tests, none with a Hubbard U, it put 14 formation energies 0.1 eV per atom below their measured enthalpies, and made volumes 5% too small, on average. Its competing phases and elements may have used any of our builds. Put on one zero, their energies agreed within 0.13 meV per atom in nine of ten, but about one magnetic run in fifty ended in another state."}, "notes": ["A learned potential took the relaxation's first steps, and DFT finished it. No distortion of lower symmetry was looked for, except any that an order of spins or orbitals brings, so the crystal may be unstable against one.", "The hull is built from a list of measured and predicted phases of these elements, in the same method. Most of those were relaxed by a learned potential and then loosely by DFT, which in a few left the potential's cell as it was.", "In our tests the cohesive energies of 22 transition metals missed by 0.4 eV per atom on average, and a compound carries its elements' errors in proportion.", "The formation energy leaves out zero-point energy, which matters with so much hydrogen, and in our tests those of compounds rich in N–H bonds lay 0.06 to 0.19 eV per atom below their measured enthalpies.", "The cohesive energy is relative to free atoms, and not to free molecules.", "A label such as H1 counts that element's sites, in the structure's order.", "Our list of phases has no other structure of this formula, so none was compared.", "In a crystal of molecules, the gap in r²SCAN+rVV10 was typically 35 to 45% narrower than by G₀W₀ in our tests."], "values": {"formation_energy_eV_per_atom": -0.798, "energy_above_hull_meV_per_atom": 0, "cohesive_energy_eV_per_atom": 3.94, "band_gap_eV": 3.49, "gap_is_direct": true, "least_direct_gap_eV": 3.49, "density_g_per_cm3": 2.63, "volume_Å3_per_atom": 9.59, "magnetic_order": "none", "dimensions_of_bonding": 0, "is_polar": false, "nearest_neighbours_Å": {"N–H": 1.03, "Mo–O": 1.77, "Pd–N": 2.04}, "neighbours": {"Pd": "4 N at 2.04 Å [PdN₄ square]", "Mo": "4 O at 1.77 Å [MoO₄ tetrahedron]", "O": "1 Mo at 1.77 Å", "N": "3 H at 1.03 Å and 1 Pd at 2.04 Å", "H1": "1 N at 1.03 Å, facing 1 O at 1.84 Å (N–H···O 164°)", "H2": "1 N at 1.03 Å, facing 1 O at 1.97 Å (N–H···O 165°)"}, "lowest_mixture_of_other_formulas": [{"formula": "(NH4)2MoO4", "space_group": "P2_1/c", "share_of_atoms": 0.682, "formation_energy_eV_per_atom": -1.036, "structure_is_from": "the Materials Project"}, {"formula": "NH3", "space_group": "P2_13", "share_of_atoms": 0.242, "formation_energy_eV_per_atom": -0.365, "structure_is_from": "the Materials Project"}, {"formula": "Pd", "share_of_atoms": 0.045}, {"formula": "N2", "space_group": "P4_2/mnm", "share_of_atoms": 0.03, "formation_energy_eV_per_atom": -0.047, "structure_is_from": "the Materials Project"}], "energy_above_that_mixture_meV_per_atom": -2}, "measured": ["Measured at an unlisted temperature: a = 7.462 Å and c = 15.557 Å (European Journal of Solid State Inorganic Chemistry 30, 1017, 1993; COD 1000356). The relaxed volume is 2.6% smaller. In the measured cell, the relaxed fractional coordinates put every atom but H within 0.10 Å of its measured place, and every H within 0.63 Å. A measured place of H is often rough, above all where it was found with X-rays, which hardly see H and put it too near the atom that it is bonded to. One Mo atom's 4 nearest O in the measured crystal lie at a mean of 1.70 Å, and in the relaxed one the same atoms lie at a mean of 1.77 Å. Either the calculation or the measurement may be at fault, since published coordinates are often much less sure than the cell.", "Measured: volume 9.84 Å³/atom (diffraction)."], "structure": {"origin_choice": 2, "cell": {"a": 7.394, "c": 15.436}, "sites": [["Pd", "4a", 0, 0.75, 0.125], ["Mo", "4b", 0, 0.25, 0.375], ["O", "16h", 0, 0.0538, 0.3094], ["N", "16h", 0, 0.0264, 0.1254], ["H", "16h", 0, 0.0614, 0.19], ["H", "32i", 0.1113, 0.0835, 0.0968]], "relaxed_in": "r²SCAN+rVV10", "before_relaxation": {"source": "a calculated one from the Materials Project", "space_group": "I4_1/amd", "origin_choice": 2, "cell": {"a": 7.553, "c": 15.796}, "sites": [["Pd", "4a", 0, 0.75, 0.125], ["Mo", "4b", 0, 0.25, 0.375], ["O", "16h", 0, 0.0531, 0.3107], ["N", "16h", 0, 0.0236, 0.1285], ["H", "16h", 0, 0.0541, 0.1925], ["H", "32i", 0.1097, 0.0815, 0.1009]]}}, "notes_on_the_results": {"notes": ["The strongest bonds, judged by their lengths, form separate PdN₄H₁₂ and MoO₄ groups, and the shortest contact between those is O–H at 1.84 Å. Between atoms other than H it is O–N at 2.85 Å.", "The formation energy is relative to fcc Pd (ferromagnetic in r²SCAN+rVV10, unlike the real metal; the moments lower that metal by about 10 meV per Pd atom), bcc Mo, O₂ molecules, N₂ molecules and H₂ molecules.", "The relaxed crystal is itself among the listed phases, one from the Materials Project, and the Materials Project or the COD lists a sample in its space group.", "No moments survive from a start with parallel spins.", "The band gap is direct, at Γ. The valence bands are as high at a point near k = (0.33, 0.33, 0), to within 0.01 eV. Here k is in the reciprocal axes of the conventional cell."]}, "run_times": {"relaxation_and_ground_state": ["The learned potential PET-MAD, first guess at the structure, which DFT may not use (44 atoms): 23 s on 4 vCPUs (AMD EPYC).", "r²SCAN+rVV10 single point (44 atoms, 3×3×3 k-mesh, spin-polarised): 10 s on 16 vCPUs (AMD EPYC).", "r²SCAN+rVV10 relaxation, 2 runs (44 atoms): 15 s (5×5×5 k-mesh, 2 steps) and 17 s (3×3×3 k-mesh, 10 steps) on 16 vCPUs (AMD EPYC).", "r²SCAN+rVV10 single point with band energies, 3 runs (44 atoms, 3×3×3 k-mesh): from 7 s (bands at 10 k-points) to 10 s (bands at 21 k-points) on 16 vCPUs (AMD EPYC), summing to 27 s.", "Together these used 20 vCPU-minutes."]}}